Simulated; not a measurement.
{"formula": "SrCoGe", "space_group": "P4/nmm", "property": "magnetic ground state among collinear orders", "method": {"name": "r²SCAN+rVV10", "program": "dft", "known_error": "On metals of V to Ni other than oxides and halides in our tests, it told rightly whether a magnet has a net moment or is an antiferromagnet in 82 of 96, made strong magnets' net moments 14% too large on average, and gave moments to 13 of 22 that have no magnetic order. Its competing phases and elements may have used any of our builds. Put on one zero, their energies agreed within 0.13 meV per atom in nine of ten, but about one magnetic run in fifty ended in another state."}, "notes": ["The moments are spins alone, and a site's is that within a sphere whose radius is about 0.4 of its atom's shortest bond.", "r²SCAN puts the magnetic metals Cr, Fe and Co too low in energy beside many of their compounds, so one that has been made can seem unstable, most of all where that element is among its competing phases.", "Plain r²SCAN's moments in the antiferromagnetic metals that we tested were about right where the measured ones are large, but 1 to 2 μB too high where those are about 2 μB or less. Plain r²SCAN also gives moments, small or large, to many metals that have no magnetic order."], "caution": "Some of these results are doubtful; see the notes after them.", "values": {"magnetic_order": "antiferromagnetic", "kind_of_order_is_decided_in_this_method": true, "net_moment_μB_per_formula_unit": 0.0, "site_moments_μB": {"Co": [1.38, -1.38]}, "list_of_orders": [{"order": "the ground state's order (spins opposed in half of the Co–Co pairs at 2.86 Å, all at 4.04 Å and none at 8.77 Å)", "energy_meV_per_magnetic_atom": -63}, {"order": "spins opposed in half of the Co–Co pairs at 2.86 Å, all at 4.04 Å and all at 8.77 Å", "energy_meV_per_magnetic_atom": -62}, {"order": "spins opposed in all of the Co–Co pairs at 2.86 Å, none at 4.04 Å and none at 8.77 Å (1.1 μB on Co)", "energy_meV_per_magnetic_atom": -34}, {"order": "spins opposed in half of the Co–Co pairs at 2.86 Å, half at 4.04 Å and none at 8.77 Å (0.7 μB on Co)", "energy_meV_per_magnetic_atom": -6.9}, {"order": "parallel spins (no moment on Co)", "energy_meV_per_magnetic_atom": 0}]}, "structure": {"origin_choice": 2, "cell": {"a": 4.046, "c": 8.784}, "sites": [["Sr", "2c", 0.25, 0.25, 0.3], ["Co", "2a", 0.75, 0.25, 0], ["Ge", "2c", 0.25, 0.25, 0.86]], "relaxed_in": "r²SCAN+rVV10", "starting_structure": "a calculated one from the Alexandria database"}, "ground_state": {"method": "r²SCAN+rVV10", "program": "dft", "energy_above_hull_meV_per_atom": 136}, "notes_on_the_results": {"notes": ["By their coarse meshes of k-points, the list's energies can be several meV off.", "An estimate puts this formula's other structure higher. It rests on a stored DFT result in the DFT code's r²SCAN+rVV10.", "Spins are opposed in half of the Co–Co pairs at 2.86 Å and in all at 4.05 Å. The spins form alternating (110) layers, 2.9 Å apart.", "This is the lowest state found from 17 collinear starts. The list's distances and energies, per Co, are from rougher runs with fewer k-points, on one structure close to the final one. With the two compared states relaxed and with the full k-points, this state lies 29 meV per Co below the state without moments.", "In its magnetic order, a distortion strains the crystal by up to 0.8%, which is averaged out in the structure that is given."]}}